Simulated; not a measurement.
{"series": "Binding of C₃H₂O₄²⁻, to give Fe(II) with n × malonate, at a net charge of +2 − 2n", "what_changes": "the number of ligands, n", "about": "These values are gathered from the members' own records, and the series may have further members that aren't given here. A pair of members is compared in the methods that have both. The methods disagree on it if two put it in opposite orders, each by more than any stated margin, and it's otherwise too close to tell if one is within that margin. Signs are counted likewise. A percentage is null where the mean size is within the margin. Agreement between methods doesn't show that they're right.", "quantities": [{"quantity": "log₁₀ K of binding, with 12 outer waters", "methods_and_checks": ["Single points in def2-TZVPD and SMD water, with any CCSD(T) in a local approximation (DLPNO) and near its basis limit, on B3LYP-D4's structures and vibrations of the lowest forms that a learned potential proposed, at 25 °C. Any CCSD(T) has ωB97M-V's outer waters. All methods share their arrangements, which scatter by about 6 kJ/mol a solute, so small differences between members may be chance. Against 553 binding constants that were measured, or follow from measured constants, ωB97M-V's values with 12 outer waters were 2.5 powers of ten off on average (50% of their mean size), with a mean error of +1.8. The other methods' average misses were: PBE0-D3(BJ) 3.3, r²SCAN-D4 2.9, CCSD(T) 2.5 (on 131). Between like-charged cases that differ only in the ion or the ligand, the 2741 changes were off by 67% of their measured mean size, and 92% of the 1754 of a power of ten or more had the right sign. Within one oxidation state, the 2708 changes were off by 67% of their measured mean size, and 92% of the 1736 of a power of ten or more had the right sign. The check of ωB97M-V, whose marks were 2 powers of ten, 50% and 85%, was missed."], "members": [{"member": "n = 1", "note": "[Fe(H₂O)₆]²⁺ + C₃H₂O₄²⁻ ⇌ [Fe(C₃H₂O₄)(H₂O)₄] + 2 H₂O.", "ωB97M-V": 5.0, "PBE0-D3(BJ)": 6.7, "r²SCAN-D4": 6.5}, {"member": "n = 2", "note": "[Fe(C₃H₂O₄)(H₂O)₄] + C₃H₂O₄²⁻ ⇌ [Fe(C₃H₂O₄)₂(H₂O)₂]²⁻ + 2 H₂O.", "ωB97M-V": 4.5, "PBE0-D3(BJ)": 5.4, "r²SCAN-D4": 5.0}], "agreement": {"margin": 0.5, "all methods": {"on_each_member's_sign": {"agree": 2, "disagree": 0}, "on_each_pair's_order": {"agree": 0, "disagree": 0, "too_close_to_tell": 1}}, "PBE0-D3(BJ) against ωB97M-V": {"on_each_member's_sign": {"agree": 2, "disagree": 0}, "on_each_pair's_order": {"agree": 0, "disagree": 0, "too_close_to_tell": 1}, "mean_difference": 1.3, "mean_absolute_difference_as_percent_of_the_mean_size": 27.4, "mean_absolute_difference_in_changes_between_members_as_percent_of_their_mean_size": null}, "r²SCAN-D4 against ωB97M-V": {"on_each_member's_sign": {"agree": 2, "disagree": 0}, "on_each_pair's_order": {"agree": 0, "disagree": 0, "too_close_to_tell": 1}, "mean_difference": 1.0, "mean_absolute_difference_as_percent_of_the_mean_size": 21.1, "mean_absolute_difference_in_changes_between_members_as_percent_of_their_mean_size": null}}}, {"quantity": "log₁₀ K of binding, with no outer waters", "methods_and_checks": ["Single points in def2-TZVPD and SMD water, with any CCSD(T) in a local approximation (DLPNO) and near its basis limit, on B3LYP-D4's structures and vibrations of the lowest forms that a learned potential proposed, at 25 °C. Each species' form was chosen by ωB97M-V, allowing for outer waters, and so needn't be its lowest without them, or in another method. Against 553 binding constants that were measured, or follow from measured constants, ωB97M-V's values with no outer waters were 9.3 powers of ten off on average (185% of their mean size), with a mean error of +9.3. The other methods' average misses were: PBE0-D3(BJ) 10.0, r²SCAN-D4 10.1, LC-ωPBE-D3(BJ) 10.4, CCSD(T) 9.1 (on 188). Between like-charged cases that differ only in the ion or the ligand, the 2741 changes were off by 121% of their measured mean size, and 93% of the 1754 of a power of ten or more had the right sign. Within one oxidation state, the 2708 changes were off by 120% of their measured mean size, and 93% of the 1736 of a power of ten or more had the right sign. The check of ωB97M-V, whose marks were 2 powers of ten, 50% and 85%, was missed."], "members": [{"member": "n = 1", "note": "[Fe(H₂O)₆]²⁺ + C₃H₂O₄²⁻ ⇌ [Fe(C₃H₂O₄)(H₂O)₄] + 2 H₂O.", "ωB97M-V": 12.8, "PBE0-D3(BJ)": 13.0, "r²SCAN-D4": 13.7, "LC-ωPBE-D3(BJ)": 13.2}, {"member": "n = 2", "note": "[Fe(C₃H₂O₄)(H₂O)₄] + C₃H₂O₄²⁻ ⇌ [Fe(C₃H₂O₄)₂(H₂O)₂]²⁻ + 2 H₂O.", "ωB97M-V": 10.3, "PBE0-D3(BJ)": 10.1, "r²SCAN-D4": 10.8, "LC-ωPBE-D3(BJ)": 10.4}], "agreement": {"margin": 0.5, "all methods": {"on_each_member's_sign": {"agree": 2, "disagree": 0}, "on_each_pair's_order": {"agree": 1, "disagree": 0}}, "PBE0-D3(BJ) against ωB97M-V": {"on_each_member's_sign": {"agree": 2, "disagree": 0}, "on_each_pair's_order": {"agree": 1, "disagree": 0}, "mean_difference": 0.0, "mean_absolute_difference_as_percent_of_the_mean_size": 1.7, "mean_absolute_difference_in_changes_between_members_as_percent_of_their_mean_size": 16.0}, "r²SCAN-D4 against ωB97M-V": {"on_each_member's_sign": {"agree": 2, "disagree": 0}, "on_each_pair's_order": {"agree": 1, "disagree": 0}, "mean_difference": 0.7, "mean_absolute_difference_as_percent_of_the_mean_size": 6.1, "mean_absolute_difference_in_changes_between_members_as_percent_of_their_mean_size": 16.0}, "LC-ωPBE-D3(BJ) against ωB97M-V": {"on_each_member's_sign": {"agree": 2, "disagree": 0}, "on_each_pair's_order": {"agree": 1, "disagree": 0}, "mean_difference": 0.25, "mean_absolute_difference_as_percent_of_the_mean_size": 2.2, "mean_absolute_difference_in_changes_between_members_as_percent_of_their_mean_size": 12.0}}}, {"quantity": "the product's shortest bond from the centre to that ligand, in Å", "methods_and_checks": ["B3LYP-D4 in C-PCM water, with no outer waters. Each species' form was chosen by ωB97M-V, allowing for outer waters, and so needn't be its lowest without them, or in another method."], "members": [{"member": "n = 1", "note": "In [Fe(C₃H₂O₄)(H₂O)₄].", "B3LYP-D4": 2.031}, {"member": "n = 2", "note": "In [Fe(C₃H₂O₄)₂(H₂O)₂]²⁻.", "B3LYP-D4": 2.071}]}]}